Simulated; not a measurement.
{"formula": "Ba2ScTaSe6", "space_group": "Fm-3m", "property": "electric field gradients and quadrupole couplings", "method": {"name": "r²SCAN+rVV10", "program": "dft", "known_error": "In our tests on 74 crystals, 83 quadrupole couplings of various elements lay typically 10% from the measured ones, and within 25% four times in five, though small ones can be far off."}, "notes": ["The gradients are for atoms at rest. Vzz is the tensor's principal value of largest size.", "Spin–orbit coupling is left out, which can move the gradients at and beside Ta. In our tests it moved some heavy elements' by next to nothing, and Bi's in Bi₂Se₃ by over half.", "The remaining notes are on the crystal's structure and ground state.", "With spin–orbit coupling a gap in r²SCAN+rVV10 is usually too narrow, so it needn't be nearer the real one than the gap without."], "caution": "The crystal's structure or ground state is in some doubt; see the notes after the results.", "structure": {"cell": {"a": 10.294}, "sites": [["Ba", "8c", 0.25, 0.25, 0.25], ["Sc", "4a", 0, 0, 0], ["Ta", "4b", 0.5, 0.5, 0.5], ["Se", "24e", 0.2539, 0, 0]], "relaxed_in": "r²SCAN+rVV10", "starting_structure": "a calculated one from the Open Quantum Materials Database"}, "values": {"sites": {"Ba": {"Vzz_1e21_V_per_m2": 0.0}, "Sc": {"Vzz_1e21_V_per_m2": 0.0}, "Ta": {"Vzz_1e21_V_per_m2": 0.0}, "Se": {"Vzz_1e21_V_per_m2": 5.24, "asymmetry": 0.0, "Vzz_axis": "along ⟨100⟩ (along its bonds to Sc and Ta)"}}}, "ground_state": {"method": "r²SCAN+rVV10", "program": "dft", "energy_above_hull_meV_per_atom": 86, "magnetic_order": "none"}, "notes_on_the_results": {"notes": ["Among the atoms of Se, Vzz lies along 3 different directions.", "By Löwdin's projections, Se's p orbital along the axis of Vzz holds 1.50 electrons, and the two across it 1.60 each on average. These counts move charge from anions to cations, so they compare only between sites with like neighbours, and to about 0.03 electron. In our tests an imbalance of under 0.2 electron followed the gradient poorly.", "The remaining notes are on the crystal's structure and ground state.", "In r²SCAN+rVV10, a gap as narrow as this crystal's is often half the real one, or less."]}, "run_times": {"this_property": ["r²SCAN+rVV10 single point with electric field gradients (10 atoms, 5×5×5 k-mesh): 22 s on 4 vCPUs (Intel Xeon).", "r²SCAN+rVV10 single point (10 atoms, 5×5×5 k-mesh): 27 s on 4 vCPUs (Intel Xeon).", "Together these used 3.3 vCPU-minutes."]}}